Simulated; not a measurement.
{"material": "amorphous Be₀.₈Si₀.₂O₁.₂ on monolayer WS₂", "family": "amorphous insulators on monolayer channels", "design": {"channel": "WS2", "host": "Be", "guest": "Si", "share": 0.2, "nitrogen": 0}, "what": "one periodic stack of amorphous Be₀.₈Si₀.₂O₁.₂ and monolayer WS₂, with two interfaces", "formula": "Be56W12H8O88S24Si14", "method": "A stack is periodic, with one perfect trigonal prismatic sheet of 12 formula units between the two faces of a film of the insulator. The film was melted and quenched alone by the learned potential PET-MAD, with every mass set to 25 u, and four hydrogens on each face, which extra anions balance (two H₂O in an oxide). Restraints kept it within 21 Å, the anions apart, and each hydrogen on an anion near its face. That potential, with D3's dispersion, laid the sheet on the film and set the stack's height. Then r²SCAN+rVV10 relaxed its atoms for up to about eight steps at Γ, and r²SCAN at one other k-point lined up the sheet and the film's middle by the potentials at their atoms. The insulator's edges are medians over 6 cells of the glass alone, which PET-MAD quenched and r²SCAN relaxed. They are from PBE0 with 1/ε∞ of exact exchange, in one snapshot of PET-MAD's zero-point and 300 K vibrations. The sheet is cut from the 2H crystal, as r²SCAN+rVV10 relaxes that. Its edges are the free sheet's in HSE06, each moved as spin–orbit coupling moves r²SCAN's. The code is our DFT code, but for the crystal, the spin–orbit shifts and the glass's ε∞, which are VASP's.", "check_against_measurements": {"summary": "This method failed its check, against 20 barriers for holes by photoemission on MoS₂ and WS₂ of one or more layers. A change of insulator was 1.31 eV off (root mean square), where 0.5 was allowed and predicting no change gives 1.28. The values were 1.0 eV off, and the worst, one each of TiO₂ and ZnO, 2.5 eV. Three changes of channel on silica were 0.95 eV off, against 0.57. Six conduction edges by internal photoemission were from 0.4 eV too low to 1.4 eV too high. These figures are from before hydrogen was tethered to the anions in the melt. The channel's gap, which the barrier for electrons subtracts, is unchecked, as are the density, the permittivity and the bonds.", "properties": {}}, "caveats": ["The barriers rest on the dipoles of the film's faces, which the potential and the assumed amount of hydrogen set, and the standard errors leave that out. The potential feels no long-range field, and nothing keeps a film unpolarised. So a stack's barriers are for the film's middle, between faces whose own can differ by 2 eV. An insulator that is grown on a sheet may meet it quite differently, and its screening of the sheet's gap isn't included.", "A stack has a gap if r²SCAN gives it over 0.3 eV at its one k-point. The others are averaged in, and the mean is unsound if they are the majority.", "By our own rule, a cell is partly crystallised if its cations' strongest Bragg peak is over half a perfect crystal's. Glassy ones have 0.15 to 0.4 of it, and some lie between.", "The hybrid's gaps of these glasses can miss those of real films by about 2 eV either way. Silica's is 9.9 eV against a measured 8.9 (Afanas'ev and Stesmans, 2000).", "The quick quench leaves defects in some films, such as molecules of water, or silicon with under four anions."], "this_stack": {"electron_barrier_ev": 3.634, "hole_barrier_ev": 2.63, "r2scan_gap_at_one_k_point_ev": 2.389}, "mean_of_all_stacks": {"electron_barrier_ev": 2.983, "hole_barrier_ev": 3.281, "percent_with_a_gap": 100.0}, "partly_crystallised": false, "strongest_bragg_peak_of_the_cations": 0.165, "closest_pair_across_without_hydrogen": {"atoms": "S–Be", "angstrom": 2.44}, "hydrogens_on_no_anion": 0, "oxygens_with_two_or_more_hydrogens": 1, "silicons_with_under_four_anions": 0, "quench_ps": 15.0, "structure_from_learned_potential": {"lattice_angstrom": [[10.97, 0.0, 0.0], [-5.485, 9.5, 0.0], [0.0, 0.0, 23.916]], "sites_fractional": [["W", 0.1729, 0.6655, 0.069], ["S", 0.8417, 0.333, 0.0046], ["S", 0.839, 0.3318, 0.135], ["W", 0.3385, 0.998, 0.0684], ["S", 0.0049, 0.6647, 0.0039], ["S", 0.0067, 0.6661, 0.1348], ["W", 0.1733, 0.1655, 0.0702], ["S", 0.8392, 0.8321, 0.0043], ["S", 0.8409, 0.834, 0.1347], ["W", 0.34, 0.4993, 0.0699], ["S", 0.0064, 0.1649, 0.0053], ["S", 0.0058, 0.1655, 0.1356], ["W", 0.5064, 0.8326, 0.069], ["S", 0.1727, 0.4976, 0.004], ["S", 0.1731, 0.5, 0.135], ["W", 0.5056, 0.3328, 0.0698], ["S", 0.1719, 0.9995, 0.0038], ["S", 0.1738, 0.9986, 0.1348], ["W", 0.6732, 0.6664, 0.0702], ["S", 0.3392, 0.3325, 0.0045], ["S", 0.3401, 0.3328, 0.1354], ["W", 0.8394, 0.999, 0.0696], ["S", 0.507, 0.6651, 0.0041], ["S", 0.5074, 0.6676, 0.1353], ["W", 0.6741, 0.1656, 0.0688], ["S", 0.3393, 0.8316, 0.0032], ["S", 0.3396, 0.8328, 0.1341], ["W", 0.84, 0.499, 0.0699], ["S", 0.5075, 0.1676, 0.0037], ["S", 0.5064, 0.1642, 0.133], ["W", 0.0067, 0.8323, 0.0693], ["S", 0.6728, 0.4999, 0.0055], ["S", 0.673, 0.4991, 0.1353], ["W", 0.007, 0.3322, 0.07], ["S", 0.6741, 0.9992, 0.0035], ["S", 0.6726, 0.9995, 0.1343], ["O", 0.3486, 0.5696, 0.6474], ["O", 0.8199, 0.7233, 0.7573], ["Be", 0.6384, 0.0565, 0.8125], ["O", 0.4834, 0.4135, 0.8676], ["O", 0.8413, 0.1243, 0.6945], ["Be", 0.554, 0.4547, 0.41], ["O", 0.3497, 0.6885, 0.8193], ["Be", 0.7988, 0.7442, 0.4895], ["O", 0.5455, 0.1875, 0.3416], ["O", 0.4234, 0.1659, 0.4406], ["O", 0.4774, 0.7808, 0.5793], ["O", 1.0, 0.1363, 0.7866], ["Si", 0.7005, 0.5848, 0.5818], ["Be", 0.7302, 0.7783, 0.6604], ["Be", 0.503, 0.5258, 0.4999], ["Be", 0.6733, 0.0487, 0.4067], ["Be", 0.532, 0.1311, 0.2799], ["O", 0.3042, 0.0767, 0.5595], ["Be", 0.9934, 0.2297, 0.7348], ["O", 0.9077, 0.3261, 0.7427], ["Si", 0.2412, 0.5347, 0.7914], ["Be", 0.7766, 0.9878, 0.4921], ["O", 0.877, 0.3952, 0.481], ["O", 0.7907, 0.5103, 0.5613], ["O", 0.7403, 0.6505, 0.8836], ["Si", 0.9084, 0.3041, 0.527], ["Be", 0.3466, 0.3495, 0.8299], ["O", 0.8454, 0.3225, 0.587], ["O", 0.156, 0.5627, 0.7376], ["Be", 0.1622, 0.6834, 0.5277], ["O", 0.0473, 0.2512, 0.3412], ["O", 0.5481, 0.5659, 0.272], ["Be", 0.0188, 0.1749, 0.5403], ["O", 0.0444, 0.0277, 0.4048], ["Si", 0.9106, 0.099, 0.8492], ["Be", 0.6491, 0.7086, 0.2484], ["Be", 0.0403, 0.0017, 0.47], ["O", 0.8575, 0.3005, 0.289], ["O", 0.3908, 0.9297, 0.5044], ["O", 0.022, 0.2225, 0.8891], ["O", 0.9154, 0.4628, 0.371], ["O", 0.4939, 0.3958, 0.3525], ["O", 0.7971, 0.7154, 0.2556], ["O", 0.0084, 0.5872, 0.6393], ["O", 0.1962, 0.6818, 0.3614], ["Be", 0.4643, 0.8789, 0.4592], ["Be", 0.3547, 0.8342, 0.817], ["O", 0.7147, 0.4856, 0.692], ["O", 0.8843, 0.9162, 0.6885], ["Be", 0.1923, 0.825, 0.3645], ["Be", 0.021, 0.6178, 0.3518], ["O", 0.1649, 0.7981, 0.5677], ["Be", 0.5637, 0.4275, 0.6728], ["O", 0.6581, 0.2119, 0.6635], ["O", 0.9939, 0.1277, 0.6105], ["Si", 0.7917, 0.5573, 0.7495], ["O", 0.8516, 0.9019, 0.4857], ["O", 0.4937, 0.5394, 0.4367], ["O", 0.6132, 0.0489, 0.581], ["O", 0.9497, 0.5815, 0.7519], ["Be", 0.1414, 0.2384, 0.638], ["O", 0.6965, 0.8659, 0.2581], ["O", 0.6514, 0.413, 0.4504], ["Be", 0.6948, 0.5625, 0.2756], ["O", 0.2802, 0.981, 0.3556], ["Be", 0.1713, 0.4, 0.3271], ["Be", 0.484, 0.8352, 0.3743], ["Si", 0.4267, 0.0825, 0.3852], ["Be", 0.3688, 0.5604, 0.4169], ["Be", 0.6714, 0.7209, 0.7599], ["Si", 0.5639, 0.9133, 0.6196], ["O", 0.6572, 0.9363, 0.3582], ["Si", 0.2483, 0.9369, 0.5246], ["O", 0.984, 0.5932, 0.2854], ["Be", 0.4396, 0.6122, 0.6989], ["Be", 0.0365, 0.7523, 0.4509], ["Be", 0.9424, 0.8659, 0.7345], ["Be", 0.8496, 0.4404, 0.3068], ["O", 0.8031, 0.1998, 0.3968], ["Be", 0.2304, 0.1609, 0.5536], ["O", 0.2881, 0.2181, 0.7896], ["O", 0.4101, 0.7363, 0.425], ["O", 0.4524, 0.3519, 0.5184], ["Be", 0.5584, 0.0472, 0.52], ["O", 0.1092, 0.1243, 0.5136], ["Be", 0.6535, 0.4856, 0.8582], ["Be", 0.0045, 0.4777, 0.7716], ["Be", 0.1076, 0.7443, 0.6268], ["O", 0.5115, 0.9233, 0.8328], ["O", 0.6573, 0.6352, 0.5242], ["Be", 0.9035, 0.2533, 0.3438], ["Be", 0.7579, 0.7912, 0.8574], ["O", 0.3693, 0.0693, 0.7192], ["O", 0.9677, 0.9634, 0.3124], ["Be", 0.0719, 0.6252, 0.7037], ["Be", 0.8848, 0.4817, 0.604], ["O", 0.6327, 0.9785, 0.4738], ["O", 0.7111, 0.4423, 0.2938], ["Si", 0.5293, 0.2791, 0.4869], ["O", 0.8622, 0.1385, 0.5179], ["Be", 0.2891, 0.6355, 0.3197], ["Si", 0.5987, 0.9129, 0.2933], ["O", 0.3794, 0.5136, 0.5422], ["O", 0.6003, 0.211, 0.5256], ["O", 0.5508, 0.4696, 0.6118], ["Si", 0.3572, 0.6183, 0.5849], ["O", 0.6017, 0.7031, 0.703], ["Be", 0.4047, 0.3896, 0.5767], ["Si", 0.2223, 0.9226, 0.7374], ["Be", 0.678, 0.2099, 0.5952], ["Si", 0.7602, 0.2132, 0.7138], ["O", 0.0777, 0.4647, 0.8266], ["Be", 0.5127, 0.064, 0.7024], ["Be", 0.5587, 0.3282, 0.3133], ["O", 0.1003, 0.9688, 0.7502], ["O", 0.1277, 0.9104, 0.4782], ["Be", 0.3789, 0.2118, 0.7397], ["O", 0.692, 0.4677, 0.7992], ["Be", 0.0186, 0.9072, 0.3646], ["Si", 0.8678, 0.0274, 0.6507], ["O", 0.1378, 0.2712, 0.7009], ["O", 0.7073, 0.3837, 0.8954], ["O", 0.0335, 0.7714, 0.3774], ["Be", 0.8475, 0.8664, 0.2767], ["O", 0.628, 0.1223, 0.7557], ["O", 0.1758, 0.506, 0.2816], ["O", 0.8726, 0.9415, 0.8661], ["O", 0.4397, 0.7822, 0.31], ["O", 0.2632, 0.274, 0.6004], ["O", 0.2482, 0.8634, 0.7933], ["O", 0.5893, 0.0372, 0.2626], ["O", 0.2585, 0.4205, 0.8396], ["Be", 0.024, 0.0999, 0.354], ["Be", 0.513, 0.7838, 0.826], ["O", 0.0717, 0.3442, 0.5354], ["O", 0.3303, 0.5138, 0.3483], ["Be", 0.8553, 0.3534, 0.417], ["Be", 0.8054, 0.5074, 0.4883], ["Be", 0.1302, 0.1156, 0.7766], ["O", 0.4955, 0.9253, 0.6762], ["O", 0.6319, 0.7544, 0.8163], ["O", 0.2207, 0.5022, 0.4464], ["O", 0.1344, 0.6857, 0.4664], ["O", 0.3537, 0.5114, 0.7486], ["Be", 0.1066, 0.3621, 0.8614], ["Be", 0.2996, 0.3683, 0.7171], ["Be", 0.452, 0.4933, 0.3228], ["O", 0.4889, 0.9797, 0.402], ["O", 0.7786, 0.1204, 0.8393], ["Be", 0.2063, 0.4717, 0.509], ["O", 0.4238, 0.3392, 0.7032], ["O", 0.4765, 0.2246, 0.2557], ["O", 0.2179, 0.5969, 0.5532], ["O", 0.7903, 0.7143, 0.6211], ["O", 0.7149, 0.9111, 0.6254], ["O", 0.1565, 0.8049, 0.6879], ["Be", 0.2215, 0.6417, 0.4277], ["O", 0.8786, 0.6671, 0.4713], ["H", 0.0947, 0.5091, 0.2675], ["H", 0.4857, 0.2556, 0.2177], ["H", 0.9562, 0.6516, 0.2655], ["H", 0.7955, 0.2319, 0.2625], ["H", 0.6409, 0.3088, 0.9194], ["H", 0.8131, 0.6648, 0.9096], ["H", 0.4655, 0.4638, 0.8964], ["H", 0.7501, 0.3441, 0.8715]]}, "structure_after_r2scan": {"lattice_angstrom": [[10.97, 0.0, 0.0], [-5.485, 9.5, 0.0], [0.0, 0.0, 23.916]], "sites_fractional": [["W", 0.2916, 0.7121, 0.0742], ["S", 0.9588, 0.3797, 0.0085], ["S", 0.959, 0.379, 0.1402], ["W", 0.4572, 0.0447, 0.0746], ["S", 0.1246, 0.7122, 0.0088], ["S", 0.1253, 0.7124, 0.1403], ["W", 0.2911, 0.2117, 0.0745], ["S", 0.9579, 0.8788, 0.0087], ["S", 0.9586, 0.8799, 0.1403], ["W", 0.4571, 0.5456, 0.0742], ["S", 0.1256, 0.2121, 0.0087], ["S", 0.1249, 0.2124, 0.1402], ["W", 0.625, 0.8807, 0.0747], ["S", 0.2912, 0.5455, 0.0083], ["S", 0.2912, 0.5456, 0.1401], ["W", 0.6256, 0.3799, 0.0743], ["S", 0.291, 0.0451, 0.0088], ["S", 0.2905, 0.0445, 0.1401], ["W", 0.7923, 0.7129, 0.075], ["S", 0.458, 0.379, 0.0088], ["S", 0.4582, 0.3798, 0.1394], ["W", 0.9584, 0.046, 0.0742], ["S", 0.6252, 0.7137, 0.0094], ["S", 0.6234, 0.7119, 0.1396], ["W", 0.793, 0.2128, 0.0742], ["S", 0.4583, 0.8791, 0.0087], ["S", 0.4571, 0.8783, 0.1402], ["W", 0.9587, 0.5457, 0.0747], ["S", 0.6244, 0.2113, 0.0094], ["S", 0.6259, 0.2127, 0.1396], ["W", 0.1245, 0.8787, 0.0744], ["S", 0.7931, 0.5474, 0.0094], ["S", 0.7918, 0.5455, 0.1404], ["W", 0.1251, 0.3789, 0.0742], ["S", 0.7917, 0.0458, 0.0085], ["S", 0.7926, 0.0471, 0.1402], ["O", 0.325, 0.5633, 0.6459], ["O", 0.7954, 0.7101, 0.7559], ["Be", 0.6131, 0.0373, 0.8172], ["O", 0.4601, 0.4007, 0.8664], ["O", 0.8197, 0.1082, 0.6995], ["Be", 0.5258, 0.4489, 0.4058], ["O", 0.326, 0.6721, 0.8207], ["Be", 0.7705, 0.7346, 0.4869], ["O", 0.5187, 0.1814, 0.339], ["O", 0.3845, 0.1607, 0.434], ["O", 0.4536, 0.7735, 0.5778], ["O", 0.9812, 0.1215, 0.7894], ["Si", 0.6723, 0.5745, 0.5794], ["Be", 0.7038, 0.7677, 0.6594], ["Be", 0.4752, 0.5139, 0.4971], ["Be", 0.6443, 0.041, 0.4056], ["Be", 0.5057, 0.1237, 0.2777], ["O", 0.2736, 0.0655, 0.5593], ["Be", 0.9743, 0.215, 0.7379], ["O", 0.8852, 0.3097, 0.7486], ["Si", 0.217, 0.5199, 0.7915], ["Be", 0.7466, 0.9767, 0.4905], ["O", 0.8479, 0.3867, 0.4791], ["O", 0.7645, 0.5019, 0.5598], ["O", 0.7168, 0.6351, 0.8831], ["Si", 0.8761, 0.2933, 0.5248], ["Be", 0.3231, 0.3331, 0.8291], ["O", 0.8168, 0.3125, 0.5862], ["O", 0.1298, 0.5465, 0.7383], ["Be", 0.1352, 0.6739, 0.526], ["O", 0.0197, 0.2454, 0.3394], ["O", 0.5232, 0.5636, 0.2668], ["Be", 0.9894, 0.1673, 0.5396], ["O", 0.0228, 0.0246, 0.404], ["Si", 0.8904, 0.0829, 0.8517], ["Be", 0.628, 0.7054, 0.2417], ["Be", 0.0126, 0.9936, 0.469], ["O", 0.8287, 0.2919, 0.2862], ["O", 0.3611, 0.9187, 0.5036], ["O", 0.998, 0.2088, 0.892], ["O", 0.8861, 0.4542, 0.3686], ["O", 0.4684, 0.3935, 0.3475], ["O", 0.775, 0.7113, 0.2538], ["O", 0.9827, 0.5739, 0.6388], ["O", 0.1674, 0.673, 0.3586], ["Be", 0.4346, 0.87, 0.4576], ["Be", 0.3301, 0.8175, 0.8195], ["O", 0.6904, 0.475, 0.6897], ["O", 0.8623, 0.9038, 0.6867], ["Be", 0.164, 0.8164, 0.3604], ["Be", 0.9923, 0.6092, 0.3496], ["O", 0.1359, 0.7866, 0.5668], ["Be", 0.5382, 0.4151, 0.6709], ["O", 0.6432, 0.1997, 0.6695], ["O", 0.967, 0.1238, 0.6111], ["Si", 0.766, 0.5435, 0.7479], ["O", 0.8229, 0.8923, 0.4833], ["O", 0.4645, 0.5308, 0.434], ["O", 0.5809, 0.0445, 0.5817], ["O", 0.9232, 0.5652, 0.7513], ["Be", 0.1164, 0.2308, 0.6379], ["O", 0.6722, 0.8607, 0.2571], ["O", 0.6219, 0.406, 0.4452], ["Be", 0.6685, 0.5585, 0.2732], ["O", 0.2536, 0.9712, 0.3493], ["Be", 0.1438, 0.3932, 0.3239], ["Be", 0.4537, 0.8289, 0.3721], ["Si", 0.3962, 0.0747, 0.3813], ["Be", 0.3404, 0.5516, 0.4142], ["Be", 0.6473, 0.7093, 0.7595], ["Si", 0.5375, 0.9055, 0.6186], ["O", 0.6268, 0.928, 0.3568], ["Si", 0.2195, 0.9268, 0.5239], ["O", 0.956, 0.587, 0.2829], ["Be", 0.4151, 0.605, 0.6978], ["Be", 0.0088, 0.7435, 0.4493], ["Be", 0.9193, 0.8521, 0.7329], ["Be", 0.8211, 0.4327, 0.3037], ["O", 0.7744, 0.1915, 0.3949], ["Be", 0.2009, 0.1507, 0.553], ["O", 0.2671, 0.2001, 0.7906], ["O", 0.3802, 0.7287, 0.4224], ["O", 0.4263, 0.3412, 0.5156], ["Be", 0.5308, 0.0402, 0.5178], ["O", 0.0788, 0.1147, 0.5136], ["Be", 0.6299, 0.472, 0.857], ["Be", 0.9813, 0.4654, 0.7739], ["Be", 0.0832, 0.7311, 0.6262], ["O", 0.4854, 0.906, 0.8378], ["O", 0.6294, 0.624, 0.5217], ["Be", 0.8748, 0.2464, 0.3417], ["Be", 0.7363, 0.7769, 0.8574], ["O", 0.3467, 0.0549, 0.7198], ["O", 0.9407, 0.9581, 0.3123], ["Be", 0.0458, 0.6087, 0.7032], ["Be", 0.8559, 0.4724, 0.6034], ["O", 0.6029, 0.9664, 0.4724], ["O", 0.6835, 0.4357, 0.2895], ["Si", 0.4985, 0.2683, 0.4801], ["O", 0.8307, 0.1273, 0.5179], ["Be", 0.2612, 0.6288, 0.3165], ["Si", 0.5721, 0.9057, 0.2915], ["O", 0.3545, 0.5042, 0.5408], ["O", 0.5724, 0.1962, 0.5121], ["O", 0.5239, 0.458, 0.6103], ["Si", 0.3331, 0.6098, 0.5829], ["O", 0.5776, 0.6952, 0.7027], ["Be", 0.3788, 0.3789, 0.5743], ["Si", 0.1997, 0.9071, 0.7376], ["Be", 0.6668, 0.1957, 0.6053], ["Si", 0.7388, 0.1949, 0.7206], ["O", 0.056, 0.456, 0.8293], ["Be", 0.489, 0.047, 0.7061], ["Be", 0.532, 0.322, 0.3101], ["O", 0.077, 0.9524, 0.7503], ["O", 0.0987, 0.9007, 0.4776], ["Be", 0.3561, 0.1979, 0.7394], ["O", 0.6651, 0.4527, 0.7974], ["Be", 0.9946, 0.9032, 0.3638], ["Si", 0.8441, 0.0178, 0.6515], ["O", 0.1155, 0.2601, 0.7018], ["O", 0.695, 0.3783, 0.8935], ["O", 0.007, 0.7652, 0.3757], ["Be", 0.8207, 0.86, 0.2767], ["O", 0.6022, 0.1018, 0.7601], ["O", 0.148, 0.4991, 0.2776], ["O", 0.8539, 0.9254, 0.8681], ["O", 0.4109, 0.777, 0.3069], ["O", 0.2368, 0.266, 0.5994], ["O", 0.2266, 0.8479, 0.7934], ["O", 0.566, 0.0321, 0.2605], ["O", 0.2303, 0.3999, 0.8369], ["Be", 0.9984, 0.095, 0.3534], ["Be", 0.4886, 0.768, 0.8284], ["O", 0.0406, 0.3358, 0.533], ["O", 0.3038, 0.5088, 0.3448], ["Be", 0.8246, 0.3449, 0.4149], ["Be", 0.776, 0.4982, 0.4855], ["Be", 0.109, 0.0974, 0.7789], ["O", 0.4706, 0.9124, 0.6766], ["O", 0.6103, 0.7434, 0.8166], ["O", 0.1926, 0.4927, 0.4439], ["O", 0.1061, 0.6757, 0.4647], ["O", 0.3318, 0.5014, 0.7474], ["Be", 0.0813, 0.3473, 0.8621], ["Be", 0.2778, 0.3587, 0.7155], ["Be", 0.426, 0.4905, 0.3178], ["O", 0.4594, 0.9742, 0.4007], ["O", 0.7561, 0.0999, 0.8411], ["Be", 0.1764, 0.4618, 0.5064], ["O", 0.4001, 0.3259, 0.7029], ["O", 0.4503, 0.2165, 0.2525], ["O", 0.194, 0.589, 0.5511], ["O", 0.7603, 0.7053, 0.6185], ["O", 0.6906, 0.9078, 0.6253], ["O", 0.1337, 0.7899, 0.6878], ["Be", 0.1931, 0.6328, 0.4254], ["O", 0.8504, 0.6577, 0.4689], ["H", 0.0667, 0.503, 0.2643], ["H", 0.4679, 0.2574, 0.216], ["H", 0.9259, 0.6458, 0.2645], ["H", 0.7609, 0.2193, 0.2621], ["H", 0.6487, 0.3106, 0.9233], ["H", 0.7908, 0.6473, 0.9081], ["H", 0.4432, 0.4508, 0.8957], ["H", 0.7347, 0.3384, 0.8682]]}, "definitions": "The barrier for holes is the channel's valence edge less the insulator's, and that for electrons is the insulator's conduction edge less the channel's. By our own rule, the glass's valence edge passes over one filled level for every 20 anions, which in oxides usually puts it 0.2 to 0.7 eV under the highest, and with nitrogen can put it further. Its conduction edge passes over up to as many empty levels that are spread over fewer than ten atoms.", "run_times": ["r²SCAN and HSE06 on the channel in our DFT code, 2 runs (3 to 12 atoms): 22 to 28 s each on 16 vCPUs (AMD EPYC, Intel Xeon).", "melt, quench and vibrations of the glass with PET-MAD, 6 runs (143 atoms): 2,353 to 3,556 s each on 4 vCPUs (AMD EPYC).", "r²SCAN relaxation of the glass in our DFT code, 6 runs (143 atoms): 131 to 321 s each on 16 vCPUs (AMD EPYC, Intel Xeon).", "levels of the glass in our DFT code, once with HSE06 and twice with dielectric-dependent PBE0, 6 runs (143 atoms): 154 to 404 s each on 16 vCPUs (AMD EPYC, Intel Xeon).", "melt and quench of the film with PET-MAD, 16 runs (166 atoms): 2,643 to 6,066 s each on 4 vCPUs (AMD EPYC).", "relaxation of the sheet on the film with PET-MAD and D3, 16 runs (202 atoms): 219 to 972 s each on 4 vCPUs (AMD EPYC, Intel Xeon).", "r²SCAN+rVV10 relaxation of the stack in our DFT code, 16 runs (202 atoms): 45 to 207 s each on 16 vCPUs (AMD EPYC, Intel Xeon)."]}